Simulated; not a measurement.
{"formula": "Mg2MnSe3", "space_group": "Imm2", "property": "piezoelectric response", "method": {"name": "r²SCAN+rVV10, from the Berry phases and stresses of strained cells, the Born charges and the vibrations at Γ, at 0 K, with those charges from Berry phases, and with the electronic permittivity in HSE06, in its magnetic order and averaged over that order's domains", "program": "dft", "known_error": "In our tests of r²SCAN on three crystals like wurtzite, d₃₃ was 2 to 20% from the measured one, and a soft crystal's coefficients, or those whose electrons' and atoms' parts largely cancel, can be much further off; none of those tests was on a magnet."}, "notes": ["The coefficients are the independent ones of one structural domain, in Voigt's notation, with x along a and y in the plane of a and b. e is for a held strain, and d for a free crystal. Both change sign in the inverted crystal.", "The remaining notes are on the crystal's structure and ground state.", "Without a U, the gap in r²SCAN+rVV10 of a compound with moments on an open d shell can be several times too narrow.", "r²SCAN+rVV10 can choose the wrong magnetic order, or give one to a crystal that really has none."], "caution": "Some of these results are doubtful; see the notes after them.", "structure": {"cell": {"a": 4.164, "b": 12.519, "c": 5.9}, "sites": [["Mg", "4d", 0, 0.3338, 0], ["Mn", "2a", 0, 0, -0.0005], ["Se", "2b", 0, 0.5, 0.2555], ["Se", "4d", 0, 0.1653, 0.2475]], "relaxed_in": "r²SCAN+rVV10", "starting_structure": "a calculated one from the Alexandria database"}, "values": {"largest_longitudinal_e_C_per_m2": 0.24, "largest_longitudinal_d_pC_per_N": 5.2, "largest_shear_d_pC_per_N": 9.2, "size_of_hydrostatic_d_pC_per_N": 0.1, "largest_longitudinal_g_mV_m_per_N": 81.2, "largest_thickness_coupling_k2_percent": 1.1, "largest_shear_thickness_coupling_k2_percent": 3.1, "largest_clamped_film_e31f_C_per_m2": 0.23, "largest_harvesting_figure_GPa": 0.85, "e_C_per_m2": {"e15": -0.22, "e24": 0.21, "e31": -0.19, "e32": 0.21, "e33": 0.0}, "d_pC_per_N": {"d15": -9.2, "d24": 8.9, "d31": -4.0, "d32": 4.5, "d33": -0.4}, "elastic_constants_GPa": {"C11": 78.6, "C12": 31.7, "C13": 46.0, "C22": 78.8, "C23": 46.5, "C33": 64.6, "C44": 23.4, "C55": 23.6, "C66": 9.1}}, "ground_state": {"method": "r²SCAN+rVV10", "program": "dft", "energy_above_hull_meV_per_atom": 32, "magnetic_order": "antiferromagnetic"}, "notes_on_the_results": {"notes": ["Those differ slightly, which adds to the error of any difference between the runs, and can by itself fail a check.", "Perturbation theory here doesn't take r²SCAN with spin, so the electronic permittivity, on which k² and g rest in part, is HSE06's. The field's k-mesh was a little too coarse. So HSE06's response is corrected by half of the change that PBEsol+U shows from that mesh to a converged one, since HSE06's electronic permittivity changed by about that share in our tests. Uncorrected, the mean electronic permittivity is 4.50. In our tests HSE06's electronic permittivity was 5% below the measured one in MnO, and 7 to 25% below PBEsol+U's in four oxides.", "The longitudinal e is largest in size along (x, y, z) = (0.81, 0.00, 0.58), at −0.24 C/m². Of that, +0.57 comes from the electrons with the atoms held, and −0.81 from the atoms' shifts.", "A plate's most nearly longitudinal thickness vibration has a coupling k² of up to 1.1%, with the plate's normal along (x, y, z) = (0.82, 0.00, 0.58). Along it, the static permittivity with the cell held is 7.0, and the stiffness against stretching is 84 GPa. A shear thickness vibration's k² is up to 3.1%, with the normal along a. Its motion is along (x, y, z) = (0.00, 0.00, 1.00), with an e of 0.22 C/m² in size and a stiffness at zero field of 23.6 GPa. The static permittivity along that normal is 7.0.", "In a film that its substrate holds in the plane, the transverse coefficient e₃₁,f, which is the charge on its faces for a stretch in the plane, is up to 0.23 C/m² in size, with the film's normal along (x, y, z) = (0.81, 0.00, 0.58). With that normal, e₃₁,f is +0.23 C/m² for any stretch in the plane. Of the +0.23, −0.54 comes from the electrons with the atoms held, and +0.77 from the atoms' shifts, to which the vibration at 277 cm⁻¹ (76% Mg and 24% Se, by kinetic energy) gives +0.47. The harvesting figure e₃₁,f²/ε is up to 0.85 GPa, with the normal along (x, y, z) = (0.81, 0.00, 0.58), where the film's relative permittivity is 7.0.", "In size, the largest longitudinal d is 5.2 pC/N, along (x, y, z) = (0.81, 0.00, 0.59). The largest voltage coefficient g of a plate with electrodes on its faces, which is d over the free crystal's permittivity, both along its normal, is 81.2 mV m/N, along (x, y, z) = (0.81, 0.00, 0.59). The largest shear coefficient of any cut is 9.2 pC/N in size, with the field along a, and the shear in a plane that contains the field. The hydrostatic coefficient, which is the polarisation that an equal pressure on all sides gives, is 0.1 pC/N in size. For a field along the polar axis, in whichever sense gives the larger result, the least of the three principal strain coefficients is −4.0 pC/N.", "For comparison, the crystal was relaxed again and calculated wholly in PBEsol, with a U of 3.9 eV on Mn, without dispersion forces. Its volume there is 1.4% larger. Its gap on the k-mesh is then 2.32 eV. That gives a largest longitudinal e of 0.23 C/m² and d of 5.4 pC/N. That relaxation, and any run in PBEsol with phonons or Berry phases, count in this record's times, but not in its values."]}, "run_times": {"this_property": ["r²SCAN+rVV10 finite-difference Γ-point phonons with their ground state (12 atoms, 50 k-points, spin-polarised): 5.1 min on 16 vCPUs (Intel Xeon).", "r²SCAN+rVV10 single point with Berry-phase polarisation, 28 runs (12 atoms, spin-polarised): from 9 s (75 k-points) to 47 s (100 k-points) on 16 vCPUs, summing to 13 min.", "HSE06 single point (12 atoms, 15 k-points, spin-polarised): 22 s on 16 vCPUs (Intel Xeon).", "HSE06 DFPT permittivity and Born charges with their ground state (12 atoms, 15 k-points, spin-polarised): 44 min on 32 vCPUs (AMD EPYC).", "PBEsol+U single point (12 atoms, 36 k-points, spin-polarised): 17 s on 4 vCPUs (AMD EPYC).", "PBEsol+U single point, 2 runs (12 atoms, spin-polarised): 9 s (135 k-points) and 15 s (147 k-points) on 16 vCPUs.", "PBEsol+U single point with band energies, 6 runs (12 atoms, spin-polarised): from 15 s (135 k-points, bands at 15 k-points) to 30 s (147 k-points, bands at 87 k-points) on 16 vCPUs, summing to 2.2 min.", "PBEsol+U DFPT permittivity and Born charges with their ground state (12 atoms, 15 k-points, spin-polarised): 71 s on 16 vCPUs (Intel Xeon).", "PBEsol+U DFPT permittivity and Born charges with their ground state (12 atoms, 50 k-points, further k-points of its own for the field's response, spin-polarised): 59 s on 16 vCPUs (Intel Xeon).", "PBEsol+U relaxation (12 atoms, 36 k-points, spin-polarised, 4 steps): 10 s on 16 vCPUs (AMD EPYC).", "PBEsol+U DFPT Γ-point phonons, permittivity and Born charges with their ground state (12 atoms, 50 k-points, further k-points of its own for the field's response, spin-polarised): 63 s on 16 vCPUs (AMD EPYC).", "PBEsol+U single point with Berry-phase polarisation, 5 runs (12 atoms, 75 k-points, spin-polarised): 23 to 30 s each on 4 vCPUs (Intel Xeon), summing to 2.2 min.", "PBEsol+U single point with Berry-phase polarisation, 4 runs (12 atoms, 75 k-points, spin-polarised): 13 to 15 s each on 16 vCPUs (Intel Xeon), summing to 55 s.", "Together these used 30 vCPU-hours."]}}